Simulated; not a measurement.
{"material": "amorphous SiO₂/largely crystalline HfO₂ with an oxide layer of U", "family": "dipole layers between amorphous silica and largely crystalline hafnia", "design": {"dopant": "U", "codopant": null, "share": 50}, "added_cations_1e14_per_cm2": {"U": 7.26}, "method": "Learned potentials made this structure. NEP89 quenched the two films, and PET-MAD relaxed them, and then, with every mass set to 25 u, melted the middle of the stack at 5000 K, held it at 3200 K for 4.5 ps, cooled it to 1400 K in 9 ps and then to 100 K, and relaxed it. r²SCAN at 500 eV (PAW, Γ point, dipole correction) then relaxed it for up to 12 steps, towards 0.12 eV/Å. Atoms tagged 0 stayed where the potentials put them, and those tagged 2 moved as one body. The undoped stacks' and crystalline oxides' values were calculated beforehand in the DFT code, with the same PAW files. A threshold shift is the vacuum step of a blank, which is the same stack with a layer of HfO₂, less this stack's.", "check_against_measurements": "This method missed its check: for six elements, differences between mean shifts were 0.32 V off, where 0.25 was allowed and predicting no change gives 0.44. That supports a large change's direction, and not its size. The other quantities are unchecked. No measured shift was compared for U.", "limits": "There is no silicon channel, gate metal or fixed charge, and the layer was put at the interface by hand. The potentials have no explicit long-range electrostatics. PET-MAD's energies favour large dipoles more than r²SCAN's do, so it probably exaggerates differences between layers. The slab's free faces can set its gap. The melt's height is fixed by an assumed volume for each oxide, which the added thickness mostly repeats.", "note": "This is one small glass. Its step scatters from glass to glass by 0.6 to 1.2 V, depending on the layer, so only the mean of many is a prediction. A state's shares are as the DFT code divides it among the atoms, and another division would give other shares.", "zero_of_the_shifts": "The blank only adds HfO₂ to HfO₂, which should shift nothing, yet its vacuum step lies 0.26 ± 0.05 V from that of the stack with no layer, for an unknown cause. So the zero of these shifts is unsure by about that much, and those from the blank were mostly more negative than the measured ones.", "threshold_shift_of_all_cells_V": {"mean": -0.264, "standard_error": 0.067, "cells": 119, "mean_from_the_stack_with_no_layer": -0.005}, "r2SCAN": {"vacuum_step_hafnia_less_silica_eV": -1.612, "slab_gap_eV": 1.72, "highest_filled_state_shares": {"O": 0.95, "Si": 0.0, "Hf": 0.05, "U": 0.0}, "lowest_empty_state_shares": {"O": 0.12, "Si": 0.0, "Hf": 0.0, "U": 0.88}, "threshold_shift_V": -0.179, "largest_force_left_eV_per_angstrom": 0.621, "dopants": {"U": {"effective_coordination_number": 4.66, "oxygen_bond_angstrom": 2.017, "share_of_its_oxygens_on_Si": 0.22, "share_of_its_oxygens_on_Hf": 0.5}}, "Si_O_Si_bridges": 42, "oxygens_on_one_Si": 12, "O_O_bonds": 0}, "structure_from_the_learned_potentials": {"cell_angstrom": [10.5, 10.5, 31.0], "elements": "O O Si O Si O Si O O O O Si O Si O O Si O O O O O O Si O O O O Si O O O Si Si Si O O Si O O Si O Si O O Si Si O O Si O Si Si O Si Si O O O O O O O O O O O Si O O Si Si Hf O O Hf O Hf Hf O O O O O O Hf O Hf O O O O O Hf Hf O Hf Hf O O Hf Hf O O Hf Hf Hf O O Hf O Hf O O O O O O Hf Hf O O O Hf O Hf O O O O O O O O O O O O Hf O O O Hf Hf O U O O U U O O O O O O O O O U U U O O U O U O O O O O O O O O", "tags": "11100011000100101010111111001111011110100100110001010000101110011011010122222211221222221121222212211121121121211122221212121121112111112112112111111111111111111111111111111111", "positions_angstrom": [[7.33, 2.95, 10.643], [3.265, 5.669, 10.138], [0.43, 6.174, 11.01], [10.055, 2.446, 9.184], [4.059, 4.326, 6.234], [10.076, 6.903, 8.026], [3.162, 6.267, 11.657], [7.859, 8.711, 17.357], [9.13, 8.247, 6.148], [6.52, 6.773, 7.989], [8.006, 0.011, 6.08], [4.396, 8.832, 10.75], [5.602, 4.932, 6.169], [1.937, 6.441, 5.926], [1.011, 7.339, 9.992], [5.473, 0.71, 6.817], [7.093, 2.758, 12.247], [7.048, 4.171, 8.221], [7.027, 6.976, 12.488], [9.766, 10.467, 7.932], [9.338, 0.458, 10.464], [5.511, 7.944, 10.024], [3.63, 9.626, 9.558], [2.954, 0.604, 9.601], [4.992, 3.832, 9.797], [9.487, 6.494, 11.669], [3.003, 5.303, 5.388], [2.064, 6.485, 7.552], [0.306, 9.846, 14.124], [8.348, 2.162, 13.006], [2.201, 3.328, 9.615], [4.244, 5.601, 12.632], [3.913, 1.186, 6.661], [7.951, 6.669, 11.188], [6.604, 4.102, 9.774], [1.615, 10.298, 15.012], [1.608, 6.019, 12.114], [9.46, 9.825, 6.442], [7.169, 5.464, 10.44], [7.665, 1.368, 8.274], [1.809, 9.397, 6.184], [8.049, 7.833, 10.043], [6.841, 5.403, 7.166], [6.835, 9.361, 8.193], [5.8, 1.84, 12.412], [0.636, 3.238, 10.117], [6.793, 7.977, 9.048], [0.389, 10.054, 5.659], [3.007, 0.001, 5.951], [4.539, 0.926, 12.104], [3.948, 2.685, 5.942], [3.496, 4.299, 9.318], [1.074, 7.456, 8.387], [0.328, 6.162, 5.622], [9.141, 1.09, 8.949], [9.542, 6.713, 6.5], [1.571, 2.146, 19.36], [3.537, 4.511, 7.715], [3.752, 1.418, 10.766], [9.415, 10.218, 14.951], [0.166, 4.77, 10.24], [3.166, 1.264, 8.106], [1.465, 8.93, 7.747], [0.548, 2.353, 11.486], [3.418, 7.862, 11.577], [2.218, 7.992, 5.422], [7.561, 7.451, 15.072], [8.736, 4.666, 16.77], [8.254, 5.712, 6.386], [1.43, 0.38, 10.116], [6.946, 0.243, 7.323], [0.271, 0.754, 11.228], [9.844, 8.861, 25.174], [2.841, 2.364, 23.605], [8.09, 4.768, 25.601], [8.093, 0.954, 24.086], [9.839, 2.366, 23.602], [4.592, 0.954, 24.089], [8.136, 5.095, 20.136], [4.714, 3.591, 21.804], [2.841, 7.611, 23.589], [1.092, 10.006, 25.606], [2.342, 6.028, 15.503], [8.096, 10.01, 25.607], [9.843, 5.084, 23.786], [6.343, 8.862, 25.178], [6.341, 10.338, 23.797], [1.094, 6.199, 24.069], [5.499, 6.742, 17.287], [4.11, 1.944, 19.729], [4.589, 10.009, 25.612], [0.906, 9.044, 21.845], [9.848, 7.612, 23.586], [2.843, 3.617, 25.187], [6.342, 3.62, 25.182], [8.09, 2.324, 25.558], [2.872, 2.339, 21.417], [9.841, 3.618, 25.184], [9.844, 10.338, 23.79], [8.153, 6.52, 21.934], [6.302, 7.626, 21.52], [3.249, 0.814, 15.327], [4.594, 2.322, 25.562], [4.625, 6.355, 21.942], [4.722, 10.443, 20.021], [1.093, 0.953, 24.084], [9.681, 2.369, 21.561], [1.138, 6.436, 21.819], [1.092, 7.563, 25.545], [9.862, 7.852, 21.276], [1.093, 4.762, 25.602], [1.16, 5.461, 19.812], [2.749, 9.81, 19.976], [4.367, 4.038, 17.941], [6.342, 5.085, 23.781], [8.095, 7.569, 25.54], [6.338, 2.364, 23.602], [2.844, 5.082, 23.788], [2.519, 8.13, 21.4], [8.093, 6.202, 24.067], [8.546, 0.896, 17.696], [4.594, 4.766, 25.603], [8.073, 1.199, 22.084], [2.842, 8.86, 25.177], [6.328, 3.747, 19.937], [3.028, 2.375, 18.094], [1.088, 2.319, 25.559], [4.696, 8.864, 21.303], [6.955, 1.474, 15.433], [9.869, 9.046, 19.462], [6.344, 7.615, 23.588], [2.942, 2.674, 16.063], [1.088, 1.587, 21.969], [4.574, 1.049, 21.944], [0.096, 8.226, 14.153], [8.085, 3.678, 21.634], [4.596, 7.568, 25.54], [10.362, 2.264, 14.776], [6.425, 2.34, 21.469], [2.842, 10.336, 23.793], [6.416, 6.298, 20.036], [6.585, 0.864, 20.014], [4.593, 6.201, 24.067], [10.24, 2.111, 18.492], [3.185, 8.275, 17.369], [4.666, 4.92, 20.252], [5.038, 7.365, 14.727], [3.644, 0.997, 13.435], [5.503, 8.436, 16.639], [1.729, 9.284, 18.137], [7.887, 4.15, 15.498], [9.416, 1.142, 20.017], [4.958, 9.999, 15.712], [4.936, 4.746, 15.272], [1.597, 7.516, 19.604], [3.615, 6.176, 19.361], [6.728, 4.233, 12.93], [0.346, 8.313, 16.847], [5.02, 9.9, 11.794], [8.136, 10.048, 19.086], [3.37, 5.12, 16.619], [9.237, 7.983, 15.795], [0.387, 10.433, 12.61], [0.608, 0.34, 17.81], [8.646, 1.96, 15.138], [5.704, 9.419, 18.594], [5.955, 5.839, 13.888], [9.573, 6.004, 16.388], [2.498, 4.216, 20.776], [7.995, 4.914, 18.177], [7.829, 8.871, 20.861], [10.105, 3.763, 19.991], [3.273, 0.49, 17.488], [9.721, 3.368, 17.069], [1.816, 4.622, 18.033], [9.776, 6.315, 19.92]]}, "structure_after_r2SCAN": {"cell_angstrom": [10.5, 10.5, 31.0], "elements": "O O Si O Si O Si O O O O Si O Si O O Si O O O O O O Si O O O O Si O O O Si Si Si O O Si O O Si O Si O O Si Si O O Si O Si Si O Si Si O O O O O O O O O O O Si O O Si Si Hf O O Hf O Hf Hf O O O O O O Hf O Hf O O O O O Hf Hf O Hf Hf O O Hf Hf O O Hf Hf Hf O O Hf O Hf O O O O O O Hf Hf O O O Hf O Hf O O O O O O O O O O O O Hf O O O Hf Hf O U O O U U O O O O O O O O O U U U O O U O U O O O O O O O O O", "tags": "11100011000100101010111111001111011110100100110001010000101110011011010122222211221222221121222212211121121121211122221212121121112111112112112111111111111111111111111111111111", "positions_angstrom": [[7.374, 2.932, 10.574], [3.284, 5.645, 10.135], [0.419, 6.158, 10.991], [10.055, 2.446, 9.184], [4.059, 4.326, 6.234], [10.076, 6.903, 8.026], [3.143, 6.253, 11.634], [8.055, 8.992, 17.263], [9.13, 8.247, 6.148], [6.52, 6.773, 7.989], [8.006, 0.011, 6.08], [4.349, 8.78, 10.714], [5.602, 4.932, 6.169], [1.937, 6.441, 5.926], [1.001, 7.333, 9.995], [5.473, 0.71, 6.817], [7.124, 2.684, 12.155], [7.048, 4.171, 8.221], [7.078, 6.829, 12.623], [9.766, 10.467, 7.932], [9.344, 0.461, 10.464], [5.494, 7.914, 10.017], [3.631, 9.603, 9.523], [2.984, 0.589, 9.578], [4.995, 3.806, 9.803], [9.485, 6.463, 11.679], [3.003, 5.303, 5.388], [2.064, 6.485, 7.552], [0.349, 9.961, 14.057], [8.442, 2.266, 12.944], [2.21, 3.315, 9.612], [4.288, 5.703, 12.64], [3.913, 1.186, 6.661], [7.934, 6.631, 11.233], [6.599, 4.098, 9.763], [1.648, 10.404, 14.93], [1.603, 5.954, 12.087], [9.46, 9.825, 6.442], [7.142, 5.45, 10.469], [7.665, 1.368, 8.274], [1.809, 9.397, 6.184], [8.003, 7.823, 10.109], [6.841, 5.403, 7.166], [6.835, 9.361, 8.193], [6.017, 1.551, 12.274], [0.643, 3.248, 10.094], [6.793, 7.977, 9.048], [0.389, 10.054, 5.659], [3.007, 0.001, 5.951], [4.609, 0.856, 12.051], [3.948, 2.685, 5.942], [3.506, 4.279, 9.311], [1.074, 7.456, 8.387], [0.328, 6.162, 5.622], [9.141, 1.09, 8.949], [9.542, 6.713, 6.5], [1.525, 2.925, 18.928], [3.537, 4.511, 7.715], [3.82, 1.384, 10.734], [9.412, 10.372, 14.808], [0.158, 4.774, 10.192], [3.166, 1.264, 8.106], [1.465, 8.93, 7.747], [0.562, 2.373, 11.472], [3.329, 7.848, 11.528], [2.218, 7.992, 5.422], [7.184, 7.715, 15.214], [8.472, 5.085, 16.572], [8.254, 5.712, 6.386], [1.454, 0.405, 10.08], [6.946, 0.243, 7.323], [0.295, 0.787, 11.168], [9.881, 9.307, 24.974], [2.878, 2.81, 23.406], [8.126, 5.214, 25.401], [8.13, 1.4, 23.886], [9.876, 2.812, 23.403], [4.628, 1.4, 23.889], [8.145, 5.582, 19.977], [4.709, 4.092, 21.629], [2.878, 8.058, 23.389], [1.129, 10.452, 25.406], [2.092, 5.97, 14.975], [8.132, 10.456, 25.407], [9.88, 5.53, 23.587], [6.38, 9.309, 24.978], [6.378, 10.785, 23.597], [1.131, 6.646, 23.869], [5.343, 6.936, 17.556], [4.062, 2.321, 19.584], [4.626, 10.455, 25.412], [1.037, 9.395, 21.637], [9.884, 8.058, 23.387], [2.88, 4.063, 24.987], [6.379, 4.066, 24.982], [8.127, 2.77, 25.358], [2.955, 2.826, 21.286], [9.878, 4.064, 24.985], [9.881, 10.784, 23.591], [8.173, 6.965, 21.746], [6.33, 8.121, 21.348], [3.339, 0.858, 15.235], [4.631, 2.768, 25.363], [4.691, 6.829, 21.786], [4.715, 10.829, 19.612], [1.129, 1.399, 23.885], [9.675, 2.827, 21.336], [1.148, 6.827, 21.599], [1.129, 8.009, 25.345], [9.96, 8.284, 21.138], [1.13, 5.208, 25.403], [1.085, 5.821, 19.6], [2.738, 10.094, 19.717], [4.005, 4.469, 17.798], [6.379, 5.531, 23.581], [8.132, 8.016, 25.34], [6.374, 2.811, 23.402], [2.881, 5.528, 23.589], [2.668, 8.428, 21.198], [8.13, 6.649, 23.867], [8.673, 1.154, 17.403], [4.631, 5.212, 25.403], [8.09, 1.647, 21.851], [2.879, 9.307, 24.977], [6.204, 4.227, 19.707], [3.075, 2.557, 17.846], [1.125, 2.765, 25.36], [4.728, 9.329, 21.032], [6.882, 1.755, 15.267], [9.932, 9.608, 19.301], [6.381, 8.061, 23.388], [2.909, 2.72, 15.872], [1.117, 2.088, 21.703], [4.634, 1.503, 21.752], [0.049, 8.341, 14.152], [8.042, 4.113, 21.39], [4.633, 8.015, 25.34], [10.369, 2.355, 14.882], [6.379, 2.774, 21.265], [2.879, 10.783, 23.593], [6.41, 6.771, 19.894], [6.578, 1.311, 19.746], [4.63, 6.647, 23.868], [10.254, 2.512, 18.159], [3.165, 8.481, 17.128], [4.652, 5.439, 20.024], [4.676, 7.04, 15.074], [3.75, 1.12, 13.386], [5.339, 8.47, 16.574], [1.597, 9.527, 18.041], [7.5, 4.753, 15.316], [9.432, 1.66, 19.72], [4.95, 9.952, 15.456], [4.764, 4.576, 15.087], [1.413, 7.958, 19.379], [3.439, 6.871, 19.633], [6.525, 4.061, 12.833], [0.279, 8.676, 16.813], [4.94, 9.793, 11.824], [8.121, 10.456, 18.95], [3.173, 5.487, 16.273], [9.07, 8.268, 15.64], [0.444, 10.451, 12.539], [0.941, 0.898, 17.554], [8.621, 2.086, 15.061], [5.942, 9.704, 18.495], [5.93, 5.672, 13.963], [9.434, 6.313, 16.084], [2.547, 4.65, 20.519], [7.891, 5.454, 18.008], [7.91, 9.339, 20.717], [10.06, 4.272, 19.78], [3.703, 0.676, 17.499], [9.358, 3.727, 16.83], [1.607, 5.6, 17.671], [9.744, 6.81, 19.727]]}, "run_times": ["melt and quench of 2 cells with the learned potential PET-MAD, 64 runs (176 atoms): 2,322 to 5,152 s each on 4 vCPUs (AMD EPYC, Intel Xeon).", "r²SCAN relaxation, 127 runs (176 atoms): 468 to 9,899 s each on 16 vCPUs (AMD EPYC, Intel Xeon).", "HSE06 single point, 4 runs (176 atoms): 691 to 1,403 s each on 16 vCPUs (AMD EPYC, Intel Xeon)."]}